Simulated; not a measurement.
{"step": "Ir(CH2CHCH2)(CO)3* + H* → Ir(CO)3* + CH3CHCH2*", "face": "Ir(111)", "about": "Part of a network of reactions for the thermal atomic layer deposition of Ir on itself. The slab was cut from the crystal at rev-vdW-DF2's lattice (a = 3.859 Å), and is 11.1 Å thick, with its lowest 67% of atoms held. In rev-vdW-DF2's tests of this slab with Cl, CO and an adatom, a finer k-mesh than the energies' moved an energy of adsorption by up to 0.02 eV (1.0%), a wider cell (where the site was the same) by 0.05 eV (2.3%), and more held layers by 0.06 eV (2.9%), where the percentages are of those energies' mean size.", "method": "Plane-wave PAW DFT in our DFT code. rev-vdW-DF2 made the structures and vibrations, from starts that learned potentials proposed, and r²SCAN+rVV10, optB88-vdW and RPBE are single points on those structures. optB88-vdW is close kin to rev-vdW-DF2, so their agreement shows little, and RPBE has no dispersion, so it binds large fragments too weakly. A star marks what is adsorbed. Each fragment is alone in its cell on a clean face, where a film that grows is crowded and rough. Energies are electronic, with no zero-point energy unless they say so. The slab is Ir150, with its lowest 100 atoms held, in a cell of 1.61 nm² by 30 Å, with a dipole correction. Its k-mesh is 2×2 shifted for structures and 3×3 shifted for energies, which are extrapolated from a Gaussian smearing of 0.2 eV. Each energy had a search for lower electronic states. rev-vdW-DF2's also tested for a magnet, and the other methods have spin only where it found one. Wavenumbers are with the slab held still, so by the reduced mass the stretch of a bond to one of its atoms is too low, by up to about half where that atom is much the lighter. Reactants and products are each at their lowest found, and apart, from runs that aren't among those timed here. For a metal complex that any cycle doses, a whole silane, H2, O2, O3 and N2O, that is only among the forms in which it lands from the gas. Atoms count as bonded within 1.22 times the sum of their covalent radii plus 0.1 Å, and hollows of different stacking aren't told apart.", "search": "The learned potential PET-MAD began 64 scans, and refined the lowest, which it also tried at 24 other places. Another learned potential climbed from 32 copies of the lowest tops. A second search began from a low pose of Ir(CH2CHCH2)(CO)3* that DFT had relaxed. DFT tried 3 of the lowest paths, and a lower one may exist. Moves between sites and conformers are taken to be faster than the step. One calculator jumped between all these structures, which is the likely cause of any warning on its trajectory's energy.", "known_errors": ["Against 15 barriers of small molecules on Ru, Rh, Ir and NiAl, derived from measurements (three are those of functionals that match molecular beams, one of them RPBE), the mean absolute error was 0.41 eV (46% of the mean size) in rev-vdW-DF2, 0.50 (55%) in r²SCAN+rVV10, 0.35 (39%) in optB88-vdW and 0.16 (18%) in RPBE. On average rev-vdW-DF2 put the 7 from the gas 0.56 eV (77%) too low, the 5 splittings on the surface 0.29 eV (31%) too low and the 3 recombinations 0.28 eV (22%) too high. In rev-vdW-DF2, 29 differences between them of over 0.2 eV (0.87 on average) were 58% off, and 86% had the right sign. So rev-vdW-DF2 missed our pass mark (0.2 eV and 25%, with differences under 50% off and 85% right in sign). RPBE met it. Trends between faces are barely tested. No measured case had a halogen, a precursor or a large ligand, or was on Mo or a silicide.", "In all 26 whole reactions that were checked against tabulated enthalpies (of metal halides, carbonyls and RuO₄), all four methods put the way from the gaseous precursor to the film too far uphill, by a mean 1.6 to 1.9 eV a molecule (47% to 57% of the mean size). Their spread doesn't show this error, and how it's shared among the steps is unknown.", "A random 162 steps were searched again on PET-MAD alone, about three times as hard and from another seed. In rev-vdW-DF2 its top was over 0.1 eV lower (about 14% of a typical barrier) in 24, and that much higher in 11. Only 10 of the lower ones were converged saddles that lead to the products, and those were at most 0.5 eV lower.", "As a test of the program alone, VASP made r²SCAN+rVV10 single points on the same structures for 1099 steps of smaller fragments without spin. Its barriers differed from our DFT code's by a mean 0.004 eV (0.6% of their mean size), and by at most 0.03."], "outcome": "The top is a saddle that was converged on DFT's forces, with a negative curvature along its mode. DFT relaxations from its two sides gave the structures before and after it. Those could stop at 0.05 eV/Å, so either may be a shelf and no true minimum. It's the highest point of a path of several stages, not all of which DFT followed.", "top_above_the_reactants_eV": {"r²SCAN+rVV10": 2.02, "optB88-vdW": 1.67, "RPBE": 1.63}, "reaction_energy_eV": {"rev-vdW-DF2": -0.06, "r²SCAN+rVV10": 0.09, "optB88-vdW": -0.21, "RPBE": -0.51, "range": "0.60 eV, 276% of their mean size (0.30 eV without RPBE)", "signs": "differ"}, "rates": {"about": "By transition-state theory, at kT/h over the highest in free energy of the top and the two sides, with no tunnelling, diffusion or count of equivalent paths. Where two fragments meet, a constant is per site, and is to be multiplied by both coverages. The adsorbate's atoms vibrate harmonically on a rigid slab, with imaginary modes and those under 50 cm⁻¹ raised to that, which understates the entropy of what is loosely bound.", "°C": [200, 300, 400], "forward": {"rev-vdW-DF2_zero_point_change_to_the_top_eV": 0.01, "rev-vdW-DF2_prefactor_over_the_top_at_300_°C_per_s": "5.0e+14", "log10_rate_constant_per_s": {"rev-vdW-DF2": [-5.1, -1.6, 0.9], "r²SCAN+rVV10": [-7.1, -3.2, -0.4], "optB88-vdW": [-3.4, -0.1, 2.1], "RPBE": [-2.9, 0.3, 2.5], "range": [4.2, 3.5, 2.9], "range_without_RPBE": [3.7, 3.1, 2.5]}}, "backward": {"rev-vdW-DF2_zero_point_change_to_the_top_eV": -0.07, "rev-vdW-DF2_prefactor_over_the_top_at_300_°C_per_s": "1.4e+13", "log10_rate_constant_per_s": {"rev-vdW-DF2": [-6.4, -2.9, -0.5], "r²SCAN+rVV10": [-6.7, -3.2, -0.7], "optB88-vdW": [-6.3, -2.8, -0.4], "RPBE": [-9.0, -5.0, -2.3], "range": [2.7, 2.2, 1.9], "range_without_RPBE": [0.4, 0.4, 0.3]}}}, "in_rev-vdW-DF2": {"apart": {"Ir(CH2CHCH2)(CO)3*": "Ir to 3 Ir; C to 1 Ir (×2); C to 3 Ir", "H*": "H to 1 Ir", "Ir(CO)3*": "Ir to 3 Ir; C to 1 Ir", "CH3CHCH2*": "C to 1 Ir (×2)"}, "along_the_path": {"before": {"eV_against_the_top_on_the_structures_mesh": -1.51, "parting_Ir1–C2_Å": 2.19, "forming_C7–H16_Å": 1.1, "bonded": "Ir to 3 Ir; C to 1 Ir (×3)"}, "top": {"eV_against_the_top_on_the_structures_mesh": 0.0, "parting_Ir1–C2_Å": 3.23, "forming_C7–H16_Å": 1.11, "bonded": "Ir to 3 Ir; C to 1 Ir (×3)"}, "after": {"eV_against_the_top_on_the_structures_mesh": -0.31, "parting_Ir1–C2_Å": 3.54, "forming_C7–H16_Å": 1.1, "bonded": "Ir to 3 Ir; C to 1 Ir (×5)"}}, "at_the_top": {"bonds_to_the_slab_Å": {"Ir1–Ir(s)": [2.58, 2.58, 2.79], "C10–Ir(s)": [1.99], "C12–Ir(s)": [2.1], "C14–Ir(s)": [2.11]}, "own_bonds_Å": {"C2–C5": 1.35, "C5–C7": 1.49, "Ir1–C10": 2.03, "C10–O11": 1.18, "Ir1–C12": 2.01, "C12–O13": 1.18, "Ir1–C14": 2.0, "C14–O15": 1.18}, "bader_charge_e": -0.35, "bader_charges_e": {"Ir1": 0.38, "C2": -0.08, "C5": -0.02, "C7": 0.02, "C10": 0.82, "O11": -1.06, "C12": 0.78, "O13": -1.08, "C14": 0.78, "O15": -1.07}, "work_function_eV": {"clean": 5.75, "with_it": 5.54}, "d_band_centre_of_the_bonded_atoms_when_clean_eV": -2.13, "largest_move_of_a_slab_atom_Å": 0.24, "wavenumbers_cm-1": "49i 50 51 57 65 75 80 80 101 105 152 163 168 179 211 225 287 386 395 402 420 425 433 453 459 509 586 866 898 909 953 1008 1155 1263 1348 1375 1405 1428 1582 1773 1780 1815 2879 2963 2969 2986 3036 3101", "structure_Å": "Ir1 0.00 0.00 2.15; C2 0.36 -3.04 3.19; H3 1.36 -3.28 2.85; H4 0.24 -2.10 3.75; C5 -0.67 -3.90 3.09; H6 -0.48 -4.88 2.62; C7 -2.05 -3.67 3.61; H8 -2.36 -4.51 4.25; H9 -2.13 -2.74 4.17; C10 0.00 2.03 2.18; O11 0.01 2.72 3.14; C12 -1.98 -0.33 2.20; O13 -2.89 -0.46 2.94; C14 1.97 -0.35 2.20; O15 2.88 -0.52 2.94; H16 -2.78 -3.65 2.78; Ir(s) 1.54 -0.50 0.14; Ir(s) -0.01 1.99 0.19; Ir(s) -1.56 -0.51 0.15"}}, "notes": ["Whatever has over nine atoms other than H is in a wider cell than the rest. Each energy is taken against its own cell's clean slab."], "doubts": ["Some of these results are doubtful; see the notes after them."], "notes_on_the_results": {"doubts": ["Ir(CH2CHCH2)(CO)3* has a ligand that touches its Ir only by another atom than the usual C, which is 2.81 Å away.", "Ir(CH2CHCH2)(CO)3* is 0.35 eV higher in rev-vdW-DF2 in the lowest pose found with no bond past the usual limit."]}, "run_times": ["a search for a fragment's poses with the learned potential PET-MAD (165 atoms): 4,742 s on 16 vCPUs (AMD EPYC).", "a search for a step's saddles with the learned potential PET-MAD, 2 runs (166 atoms): 8,183 to 9,783 s each on 16 vCPUs (AMD EPYC).", "rev-vdW-DF2 search for a saddle and its ends in our DFT code, with the learned potential PET-MAD choosing the steps, 3 runs (166 atoms): 3,765 to 23,083 s each on 16 vCPUs (AMD EPYC, Intel Xeon).", "rev-vdW-DF2 relaxation of a slab in our DFT code (150 atoms): 177 s on 16 vCPUs (AMD EPYC).", "a run of our DFT code that needed more memory, 2 runs (150 to 166 atoms): 260 to 1,014 s each on 16 vCPUs (AMD EPYC, Intel Xeon).", "rev-vdW-DF2 single point on a slab in our DFT code, with a search for lower electronic states, 2 runs (150 to 166 atoms): 857 to 962 s each on 32 vCPUs (AMD EPYC).", "r²SCAN+rVV10 single point on a slab in our DFT code, with a search for lower electronic states, 2 runs (150 to 166 atoms): 475 to 1,341 s each on 16 vCPUs (AMD EPYC, Intel Xeon).", "optB88-vdW single point on a slab in our DFT code, with a search for lower electronic states, 2 runs (150 to 166 atoms): 189 to 282 s each on 16 vCPUs (AMD EPYC).", "RPBE single point on a slab in our DFT code, with a search for lower electronic states, 2 runs (150 to 166 atoms): 123 to 257 s each on 16 vCPUs (AMD EPYC).", "rev-vdW-DF2 single point on a slab in our DFT code, with a search for lower electronic states (150 atoms): 111 s on 16 vCPUs (AMD EPYC).", "searches for saddles and their ends with a learned potential, and not DFT (166 atoms): 25 s on one shared H100.", "rev-vdW-DF2 force constants of an adsorbate by finite differences in our DFT code, 3 runs (166 atoms): 2,069 to 2,589 s each on 16 vCPUs (AMD EPYC, Intel Xeon)."]}